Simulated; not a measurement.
{"formula": "Zn5Ga", "space_group": "Cmmm", "property": "relaxed structure and formation energy", "method": {"name": "r²SCAN", "program": "dft", "known_error": "On alloys and other crystals with few anions or none in our tests, it missed measured formation enthalpies by 0.05 eV per atom and volumes by 1.5% on average. Its competing phases and elements may have used any of our builds. Put on one zero, their energies agreed within 0.13 meV per atom in nine of ten, but about one magnetic run in fifty ended in another state."}, "notes": ["A learned potential took the relaxation's first steps, and DFT finished it. No distortion of lower symmetry was looked for, except any that an order of spins or orbitals brings, so the crystal may be unstable against one.", "The hull is built from a list of measured and predicted phases of these elements, in the same method. Most of those were relaxed by a learned potential and then loosely by DFT, which in a few left the potential's cell as it was.", "The states at the Fermi level are averaged over about 0.1 eV.", "A label such as Zn1 counts that element's sites, in the structure's order.", "The formation energy is relative to hcp Zn and α-Ga."], "caution": "Some of these results are doubtful; see the notes after them.", "structure": {"cell": {"a": 3.892, "b": 11.722, "c": 3.9}, "sites": [["Zn", "2a", 0, 0, 0], ["Zn", "4i", 0, 0.3314, 0], ["Zn", "4j", 0, 0.1688, 0.5], ["Ga", "2c", 0.5, 0, 0.5]], "relaxed_in": "r²SCAN", "before_relaxation": {"source": "a calculated one from the Alexandria database", "space_group": "Cmmm", "cell": {"a": 3.942, "b": 12.009, "c": 3.958}, "sites": [["Zn", "2a", 0, 0, 0], ["Zn", "4i", 0, 0.331, 0], ["Zn", "4j", 0, 0.1696, 0.5], ["Ga", "2c", 0.5, 0, 0.5]]}}, "values": {"formation_energy_eV_per_atom": 0.052, "energy_above_hull_meV_per_atom": 52, "cohesive_energy_eV_per_atom": 1.65, "band_gap_eV": 0.0, "states_at_fermi_level_per_eV_per_atom": 0.3, "unenhanced_sommerfeld_coefficient_mJ_per_K2_per_mol_of_atoms": 0.71, "density_g_per_cm3": 7.4, "volume_Å3_per_atom": 14.83, "magnetic_order": "none", "dimensions_of_bonding": 3, "is_polar": false, "nearest_neighbours_Å": {"Zn–Zn": 2.72, "Zn–Ga": 2.76}, "neighbours": {"Zn1": "4 Ga at 2.76 Å and 8 Zn (4 at 2.77 and 4 at 2.78 Å) [cuboctahedron]", "Zn2": "10 Zn (4 at 2.73, 4 at 2.76 and 2 at 2.77 Å) and 2 Ga at 2.78 Å [cuboctahedron]", "Zn3": "10 Zn at 2.72 to 2.78 Å and 2 Ga at 2.78 Å [cuboctahedron]", "Ga": "12 Zn (4 at 2.76 and 8 at 2.78 Å) [cuboctahedron]"}, "shortest_distances_of_other_pairs_Å": {"Ga–Ga": 3.89}, "lowest_mixture_of_other_formulas": [{"formula": "Zn", "share_of_atoms": 0.833}, {"formula": "Ga", "share_of_atoms": 0.167}], "energy_above_that_mixture_meV_per_atom": 52}, "notes_on_the_results": {"notes": ["Another structure of this formula, one from Alexandria in space group P4/mmm, lies 1 meV per atom below the crystal, which counts as a tie, and has nearly the same volume.", "No lower state came from starting with parallel spins."]}, "run_times": {"relaxation_and_ground_state": ["The learned potential PET-MAD, first guess at the structure, which DFT may not use (6 atoms): 12 s on 4 vCPUs (Intel Xeon).", "r²SCAN single point, 5 runs (6 atoms): from 7 s (324 k-points, light settings) to 15 s (972 k-points) on 4 vCPUs (Intel Xeon), summing to 53 s.", "r²SCAN relaxation (6 atoms, 400 k-points, 5 steps): 15 s on 4 vCPUs (Intel Xeon).", "r²SCAN relaxation (6 atoms, 972 k-points, 5 steps): 8 s on 16 vCPUs (Intel Xeon).", "r²SCAN single point with band energies (6 atoms, 480 k-points, bands at 375 k-points): 9 s on 16 vCPUs (Intel Xeon).", "Together these used 9.9 vCPU-minutes."]}}